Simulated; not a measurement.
{"formula": "Sc2Pd4GaAl", "space_group": "P-3m1", "property": "Bader charges", "method": {"name": "r²SCAN, with Bader's analysis of the density", "program": "our DFT code", "known_error": "In our tests on over 100 crystals, our DFT code's and VASP's mean charges of an element differed by 0.01 e in the median, and by about 0.3 e at most, in perchlorates, where our DFT code's match a calculation with all the electrons."}, "notes": ["Sites are numbered by element in the order of the structure's list, and are given only where an element's atoms differ by 0.05 e or more.", "A Bader charge is not an oxidation state: in a salt it's usually smaller, and in an alloy it also counts how the atoms share the space.", "Our own script averages the atoms' charges, and gives any maximum of the density on a bond between two like atoms of a non-metal or metalloid to those atoms.", "Electrons between the atoms, as in an electride, count as an atom's unless the density has a maximum there."], "structure": {"cell": {"a": 4.266, "c": 8.62}, "sites": [["Sc", "2d", "1/3", "2/3", 0.2489], ["Pd", "2d", "1/3", "2/3", 0.5846], ["Pd", "2d", "1/3", "2/3", 0.9139], ["Ga", "1a", 0, 0, 0], ["Al", "1b", 0, 0, 0.5]], "relaxed_in": "r²SCAN", "starting_structure": "a calculated one from the Open Quantum Materials Database"}, "values": {"mean_charges_e": {"Sc": 1.67, "Pd": -1.31, "Ga": 0.31, "Al": 1.6}, "charges_of_unlike_sites_e": {"Pd1": -1.62, "Pd2": -1.0}, "mean_basin_volumes_Å3": {"Sc": 11.1, "Pd": 22.3, "Ga": 15.3, "Al": 9.1}}, "ground_state": {"method": "r²SCAN", "program": "our DFT code", "energy_above_hull_meV_per_atom": 31, "magnetic_order": "none"}, "run_times": {"this_property": ["Our DFT code, r²SCAN single point with Bader charges (8 atoms, 882 k-points): 29 s on 4 vCPUs (Intel Xeon)."]}}